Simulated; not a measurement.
{"formula": "LiUGeO5", "space_group": "C2/c", "property": "Bader charges", "method": {"name": "r²SCAN+U (U = 1 eV on uranium), with Bader's analysis of the density", "program": "our DFT code", "known_error": "In our tests on over 100 crystals, our DFT code's and VASP's mean charges of an element differed by 0.01 e in the median, and by about 0.3 e at most, in perchlorates, where our DFT code's match a calculation with all the electrons."}, "notes": ["Sites are numbered by element in the order of the structure's list, and are given only where an element's atoms differ by 0.05 e or more.", "A Bader charge is not an oxidation state: in a salt it's usually smaller, and in an alloy it also counts how the atoms share the space.", "Our own script averages the atoms' charges, and gives any maximum of the density on a bond between two like atoms of a non-metal or metalloid to those atoms.", "The values leave out spin–orbit coupling.", "The remaining notes are on the crystal's structure and ground state.", "The ground state's moments on uranium are the spins alone, without the orbital moments that spin–orbit coupling brings. The real moments on uranium, and their order, may be quite different, or they may vanish.", "In our tests on UO₂, CeO₂ and CeF₃, the gap in r²SCAN+U was about 1 to 3 eV too narrow (against the measured gaps in Chen and Kaltsoyannis, J. Phys. Chem. C 126, 11426, 2022; Lukens et al., Chemical Science, 2023; and Itoh et al., Journal of Luminescence, 2009).", "With spin–orbit coupling a gap in r²SCAN+U is usually too narrow, so it needn't be nearer the real one than the gap without.", "r²SCAN+U can choose the wrong magnetic order, or give one to a crystal that really has none."], "values": {"mean_charges_e": {"Li": 0.92, "U": 2.91, "Ge": 2.48, "O": -1.26}, "charges_of_unlike_sites_e": {"O1": -1.22, "O2": -1.31, "O3": -1.23}, "mean_basin_volumes_Å3": {"Li": 3.9, "U": 15.6, "Ge": 7.7, "O": 16.7}}, "structure": {"cell": {"a": 6.239, "b": 9.812, "c": 7.852, "beta": 113.12}, "sites": [["Li", "4e", 0, 0.2845, 0.25], ["U", "4a", 0, 0, 0], ["Ge", "4e", 0, 0.7074, 0.25], ["O", "4e", 0, 0.0851, 0.25], ["O", "8f", 0.16, 0.1869, 0.66], ["O", "8f", 0.1762, 0.3998, 0.9285]], "relaxed_in": "r²SCAN+U (U = 1 eV on uranium)", "starting_structure": "a calculated one from the Alexandria database"}, "ground_state": {"method": "r²SCAN+U", "program": "our DFT code", "energy_above_hull_meV_per_atom": 43, "magnetic_order": "antiferromagnetic"}, "run_times": {"this_property": ["Our DFT code, r²SCAN+U single point with Bader charges (16 atoms, 192 k-points, spin-polarised): 58 s on 16 vCPUs (Intel Xeon)."]}}